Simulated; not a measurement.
{"formula": "Tl4UO5", "space_group": "I4/m", "property": "refractive index and optical absorption", "method": {"name": "r²SCAN by independent particles, moved to HSE06's gap, without excitons, local fields, phonons or spin–orbit coupling", "program": "dft", "known_error": "In our tests on 54 crystals with direct gaps over 1.2 eV, it missed the refractive index measured below the gap by 3% on average, while Abbe numbers were about a quarter too high, and absorption near the edge was often only half the measured."}, "notes": ["With an empty 5f shell, the real absorption can begin far under HSE06's gap. UO₃'s begins about 1 eV under it (Wei et al., Chem. Sci. 16, 6744, 2025), and uranyl salts absorb from 2.5 eV (Skrodzki et al., Sci. Rep. 8, 11629, 2018), though our HSE06 gives UO₂F₂ a gap of 5.0 eV. If p, d or f levels of Tl and uranium form a band edge, spin–orbit coupling mixes them, which can brighten a weak or forbidden transition, though not one that parity forbids, and can shrink the spread between polarisations. r²SCAN misplaces the f levels of uranium, so the transitions from or to them are unreliable.", "The onsets share the error of HSE06's gap. In our three tests on gaps that end in an empty f level, HSE06 without spin–orbit coupling lay 0 to 1.1 eV above the measured optical gap.", "Coordinates of k are in the reciprocal axes of the conventional cell.", "The remaining notes are on the crystal's structure and ground state.", "Where empty 5f levels set the gap, that in r²SCAN can be far narrower than a hybrid functional's, and we haven't tested it against measurement.", "With spin–orbit coupling a gap in r²SCAN is usually too narrow, so it needn't be nearer the real one than the gap without."], "caution": "Some of these results are doubtful; see the notes after them.", "structure": {"cell": {"a": 9.481, "c": 4.376}, "sites": [["Tl", "8h", 0.1939, 0.4053, 0], ["U", "2a", 0, 0, 0], ["O", "2b", 0, 0, 0.5], ["O", "8h", 0.1441, 0.8387, 0]], "relaxed_in": "r²SCAN", "starting_structure": "a guess, made by putting other elements into another crystal's structure, and relaxing or resizing it with learned potentials"}, "values": {"refractive_index_at_long_wavelengths": 2.39, "electronic_permittivity": 5.7, "refractive_index_at_589_nm": 2.51, "birefringence_at_long_wavelengths": 0.006, "birefringence_at_589_nm": 0.003, "abbe_number": null, "onset_of_direct_absorption_at_1_per_μm_eV": 2.94, "onset_above_band_gap_eV": 0.46, "onset_of_direct_absorption_at_10_per_μm_eV": 3.83, "direct_absorption_at_589_nm_per_μm": 0, "efficiency_of_an_ideal_solar_cell_0.5_μm_thick_by_direct_absorption_percent": 4.1}, "ground_state": {"method": "r²SCAN", "program": "dft", "energy_above_hull_meV_per_atom": 0, "magnetic_order": "none"}, "notes_on_the_results": {"notes": ["Every transition is moved up by 1.25 eV, which makes the least direct gap 2.77 eV, as in HSE06. The band gap in HSE06 is 2.48 eV, and without phonons nothing is absorbed between the two.", "The transition across r²SCAN's least direct gap, at the zone-boundary point k = (0.5, 0.5, 0), is forbidden or nearly so: its Kane energy 2|p|²/m is under 0.01 eV. The first transition at that point whose mean Kane energy is 1 eV or more lies 2.17 eV higher.", "Some polarisation reaches 1 per μm at 2.88 eV, and at 3.01 eV all of them do, a spread of 0.13 eV. By axis, it is first reached at 3.01 eV across c and 2.88 eV along c. In between, the strongest absorption falls back to 1.6 per μm, at 3.01 eV.", "Up to 10 eV, the mean ε₂, smoothed by 0.1 eV, has peaks of 7.9 at 5.0 eV and 10 at 6.4 eV.", "The mean index rises by 0.1097 from 656 to 486 nm, for an Abbe number of 13.8, which doesn't count, since with phonons the crystal would absorb some of that light across its indirect gap.", "Sunlight (AM1.5G) offers 6.4 mA/cm² above the band gap of 2.48 eV, of which a film 500 nm thick on a mirror, with no reflection at its front, absorbs 2.1 by direct transitions. With only the radiative loss of a perfect absorber with that gap, a film's efficiency would be 4.1%.", "Spin–orbit coupling, which is left out, narrows the least direct gap by 0.17 eV, and may move the onsets by as much."]}, "run_times": {"this_property": ["HSE06 single point with band energies (10 atoms, 81 k-points, bands at 6 k-points): 2.1 min on 16 vCPUs (Intel Xeon).", "r²SCAN single point with independent-particle optics (10 atoms, 81 k-points, 99 bands, k·p interpolation between the k-points): 62 s on 4 vCPUs (Intel Xeon).", "r²SCAN single point with independent-particle optics (10 atoms, 81 k-points, 1 k-point for the optics, 29 empty bands): 24 s on 4 vCPUs (Intel Xeon).", "Together these used 40 vCPU-minutes."]}}